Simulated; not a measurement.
{"formula": "ZrSnS3", "space_group": "Pnma", "property": "relaxed structure and ground state", "method": {"name": "optB88-vdW", "program": "VASP 6.6.1", "in_general": "The crystal is relaxed with density functional theory in VASP, a plane-wave PAW code, using optB88-vdW, a nonlocal van der Waals functional, with spin. DFT starts from a learned potential's guess (PET-MAD or PET-OMat) where that lies near the starting structure, and from the starting structure too where the guess goes far. A few collinear magnetic orders are tried wherever a moment survives, and the relaxation keeps the starting symmetry unless such an order lowers it. All this is at 0 K, for perfectly ordered crystals, without zero-point energy, spin–orbit coupling or a Hubbard U. VASP gives the energies, forces and stresses, and our own optimiser moves the atoms and the cell, with the stress corrected for the finite cutoff."}, "values": {"volume_Å3_per_atom": 24.25, "density_g_per_cm3": 4.19, "formation_energy_eV_per_atom": -1.251, "band_gap_eV": 1.01, "least_direct_gap_eV": 1.01, "magnetic_order": "none"}, "structure": {"cell": {"a": 9.326, "b": 3.752, "c": 13.86}, "sites": [["Zr", "4c", 0.1633, 0.25, 0.0475], ["Sn", "4c", 0.0408, 0.25, 0.6711], ["S", "4c", 0.0097, 0.25, 0.8922], ["S", "4c", 0.1705, 0.25, 0.4898], ["S", "4c", 0.2716, 0.25, 0.2163]], "relaxed_in": "optB88-vdW", "starting_structure": "a measured one from the Crystallography Open Database", "before_relaxation": {"space_group": "Pnma", "cell": {"a": 9.188, "b": 3.717, "c": 13.839}, "sites": [["Zr", "4c", 0.1638, 0.25, 0.0495], ["Sn", "4c", 0.0367, 0.25, 0.6715], ["S", "4c", 0.0123, 0.25, 0.8924], ["S", "4c", 0.1682, 0.25, 0.4918], ["S", "4c", 0.2742, 0.25, 0.2166]]}}, "measured": ["Measured at 295 K: a = 9.188 Å, b = 3.717 Å and c = 13.839 Å (Meetsma et al., Acta Crystallographica C, 1993; COD 2001131). The relaxed volume is 2.6% larger. In the measured cell, the relaxed fractional coordinates put every atom within 0.04 Å of its measured place."], "notes_on_the_results": {"notes": ["Relaxed ZrSnS₃: space group Pnma, 20 atoms in the primitive cell, 24.25 Å³ per atom, 4.19 g/cm³", "Neighbours: Zr has 6 S at 2.55 to 2.61 Å [ZrS₆ octahedron, angles 86 to 94°]. Sn has 4 S (2 at 2.64, 1 at 2.79 and 1 at 3.08 Å) [SnS₄, all to one side, with angles of 80, 86, 91 and 160°; 2 more S at 3.52 Å]. S1 has 3 Zr (1 at 2.59 and 2 at 2.61 Å) and 1 Sn at 3.08 Å. S2 has 2 Zr at 2.56 Å and 1 Sn at 2.79 Å. S3 has 1 Zr at 2.55 Å and 2 Sn at 2.64 Å. The shortest Zr–Sn distance is 3.75 Å, Zr–Zr 3.75 Å and Sn–Sn 3.75 Å.", "The strongest bonds, judged by their lengths, form chains, and the shortest contact between those is Sn–S at 3.08 Å.", "DFT ends in this structure both from the starting structure and from a learned potential's guess.", "Formation energy: −1.251 eV per atom, from hcp Zr (space group P6_3/mmc), grey Sn (space group Fd-3m) and orthorhombic S₈ (space group Fddd).", "Magnetism: no moments survive from a start with parallel spins.", "Band gap (optB88-vdW): 1.01 eV, direct, at a point near k = (0.17, 0, 0). The conduction bands are as low at Γ, to within 0.01 eV. Here k is in the reciprocal axes of the conventional cell."]}, "run_times": {"this_calculation": ["VASP, optB88-vdW single point, 2 runs (20 atoms, 12 k-points, spin-polarised, light settings): 74 to 80 s each on 32 vCPUs.", "The learned potential PET-OMat, finite-difference Hessian to precondition DFT's relaxation, 3 runs (20 atoms): 10 to 12 s each on 4 vCPUs (AMD EPYC), summing to 32 s.", "VASP, optB88-vdW relaxation, 3 runs (20 atoms): from 4.1 min (8 k-points, 5 steps) to 6.2 min (12 k-points, 6 steps) on 32 vCPUs (AMD EPYC), summing to 16 min.", "VASP, optB88-vdW single point with band energies (20 atoms, 20 k-points, bands at 106 k-points): 8.6 min on 32 vCPUs (AMD EPYC).", "Together these used 14 vCPU-hours."]}}